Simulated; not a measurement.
{"formula": "LiSrMgSn2", "space_group": "I-4m2", "property": "plasma frequency and Fermi velocity", "method": {"name": "r²SCAN", "program": "The DFT code and BoltzTraP2 26.3.1", "known_error": "In our tests on 28 metals, its plasma frequencies missed the measured ones by 13% in the median and were mostly too high, most of all in the magnets Fe and FeSn, at 1.7 and 2.6 times the measured."}, "notes": ["BoltzTraP2 interpolated the bands from 153 irreducible k-points. The sums over the Fermi surface are at 300 K, without spin–orbit coupling. The plasma frequency is Drude's, unscreened. All electrons are taken to have one mean free path λ, which isn't calculated. Correlations that make electrons heavier are left out."], "values": {"plasma_frequency_eV": 3.84, "rms_fermi_velocity_1e5_m_per_s": 7.95, "resistivity_times_mean_free_path_1e-16_ohm_m2": 26.8, "lowest_plasma_frequency_eV": 3.21, "highest_plasma_frequency_eV": 4.12, "resistivity_times_mean_free_path_along_best_axis_1e-16_ohm_m2": 24.2, "resistivity_times_mean_free_path_along_worst_axis_1e-16_ohm_m2": 34.4}, "structure": {"cell": {"a": 4.669, "c": 12.394}, "sites": [["Li", "2a", 0, 0, 0], ["Sr", "2c", 0, 0.5, 0.25], ["Mg", "2b", 0, 0, 0.5], ["Sn", "4f", 0, 0.5, 0.6363]], "relaxed_in": "r²SCAN", "starting_structure": "a calculated one from the Alexandria database"}, "ground_state": {"method": "r²SCAN", "program": "dft", "energy_above_hull_meV_per_atom": 0, "magnetic_order": "none"}, "notes_on_the_results": {"notes": ["The plasma frequency is 4.12 eV in the ab plane and 3.21 along c, with a root mean square of 3.84. On their own k-mesh, these sums have 0.24 states per eV and atom at the Fermi level.", "The resistivity times λ is 24.2 × 10⁻¹⁶ Ω m² in the ab plane and 34.4 along c, with a harmonic mean of 26.8."]}, "run_times": {"this_property": ["r²SCAN single point with band energies, 2 runs (5 atoms, 400 k-points): 16 s (bands at 65 k-points) and 19 s (bands at 153 k-points) on 4 vCPUs (Intel Xeon).", "r²SCAN single point with band energies (5 atoms, 400 k-points, bands at 320 k-points): 12 s on 16 vCPUs (Intel Xeon).", "BoltzTraP2, band interpolation and Boltzmann transport, 2 runs (5 atoms, 3 bands): 5 s (153 irreducible k-points) and 6 s (65 irreducible k-points) on 4 vCPUs (AMD EPYC).", "Together these used 6.3 vCPU-minutes."]}}